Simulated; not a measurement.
{"formula": "Mg3Rh4Si", "space_group": "I4/mmm", "property": "plasma frequency and Fermi velocity", "method": {"name": "r²SCAN", "program": "The DFT code and BoltzTraP2 26.3.1", "known_error": "In our tests on 28 metals, its plasma frequencies missed the measured ones by 13% in the median and were mostly too high, most of all in the magnets Fe and FeSn, at 1.7 and 2.6 times the measured."}, "notes": ["BoltzTraP2 interpolated the bands from 180 irreducible k-points. The sums over the Fermi surface are at 300 K, without spin–orbit coupling. The plasma frequency is Drude's, unscreened. All electrons are taken to have one mean free path λ, which isn't calculated. Correlations that make electrons heavier are left out."], "values": {"plasma_frequency_eV": 5.87, "rms_fermi_velocity_1e5_m_per_s": 7.75, "resistivity_times_mean_free_path_1e-16_ohm_m2": 11.6, "lowest_plasma_frequency_eV": 5.46, "highest_plasma_frequency_eV": 6.07, "resistivity_times_mean_free_path_along_best_axis_1e-16_ohm_m2": 10.6, "resistivity_times_mean_free_path_along_worst_axis_1e-16_ohm_m2": 14.2}, "structure": {"cell": {"a": 4.26, "c": 12.252}, "sites": [["Mg", "2a", 0, 0, 0], ["Mg", "4e", 0, 0, 0.2489], ["Rh", "8g", 0, 0.5, 0.1169], ["Si", "2b", 0, 0, 0.5]], "relaxed_in": "r²SCAN", "starting_structure": "a calculated one from the Alexandria database"}, "ground_state": {"method": "r²SCAN", "program": "dft", "energy_above_hull_meV_per_atom": 1, "magnetic_order": "none"}, "notes_on_the_results": {"notes": ["The plasma frequency is 6.07 eV in the ab plane and 5.46 along c, with a root mean square of 5.87. On their own k-mesh, these sums have 0.31 states per eV and atom at the Fermi level.", "The resistivity times λ is 10.6 × 10⁻¹⁶ Ω m² in the ab plane and 14.2 along c, with a harmonic mean of 11.6."]}, "run_times": {"this_property": ["r²SCAN single point with band energies, 2 runs (8 atoms, 400 k-points): 14 s (bands at 87 k-points) and 18 s (bands at 180 k-points) on 4 vCPUs (AMD EPYC).", "r²SCAN single point with band energies (8 atoms, 400 k-points, bands at 320 k-points): 9 s on 16 vCPUs (AMD EPYC).", "BoltzTraP2, band interpolation and Boltzmann transport, 2 runs (8 atoms, 6 bands): 10 s (87 irreducible k-points) and 11 s (180 irreducible k-points) on 4 vCPUs (Intel Xeon).", "Together these used 5.9 vCPU-minutes."]}}